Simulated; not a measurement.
{"formula": "CaMgSe2", "space_group": "R-3m", "property": "point defect", "of": {"defect": "Al on Mg's site"}, "method": {"name": "r²SCAN supercell at one k-point, searched from several starting structures in PBEsol, corrected for its size, and set against HSE06's band edges", "program": "VASP 6.6.1, with our DFT code for the band edges and the permittivity, and pydefect 0.10.1 for the correction"}, "notes": ["Charges from +1 to −1 were calculated, in a supercell of 48 atoms whose images lie 10.7 Å apart. There, at one mean-value k-point, away from Γ, VASP relaxed ten defect structures with PBEsol, and then, with r²SCAN, the best at each charge that the defect held. A relaxation stops, often at its first step in the second functional, once it is predicted to gain under 4 meV more in the first or 8 meV in the second, and that gain is counted. One that runs out of steps may have up to 50 meV left. The size correction (after Kumagai and Oba) uses a static permittivity of 13.6 to 13.7 by axis.", "The remaining notes are on the crystal's structure and ground state.", "The gap in r²SCAN is typically 20 to 30% too narrow, by our tests."], "caution": "Some of these results are doubtful; see the notes after them.", "values": {"host_band_gap_eV": 3.37, "stable_charges": [1, 0, -1], "transition_levels": [{"charges": "+1/0", "above_valence_band_eV": 2.54, "below_conduction_band_eV": 0.83}, {"charges": "0/-1", "above_valence_band_eV": 2.89, "below_conduction_band_eV": 0.48}], "formation_energy_with_fermi_level_at_valence_band_top_eV": {"+1": -1.04, "0": 1.49, "-1": 4.38}, "formation_energy_with_fermi_level_in_mid_gap_eV": 0.64, "growth_for_these_energies": {"favours_the_defect": "most", "chemical_potentials_from_elements_at_0_K_eV": {"Al": 0.0, "Mg": -1.2}, "in_equilibrium_with": ["the phases into which the crystal would decompose, in its place", "elemental Al", "solid MgSe from the Materials Project", "solid MgAl₂Se₄ (structure by analogy)"]}, "unpaired_electrons": {"+1": 0, "0": 1, "-1": 0}, "capture_of_a_carrier": {"charge_before": 0, "captures": "hole", "zero_phonon_line_eV": 2.53, "relaxation_energy_eV": 0.48, "mean_phonon_energy_meV": 22, "huang_rhys_factor": 21.7, "classical_barrier_to_nonradiative_capture_eV": 2.17, "emission_peak_if_radiative_eV": 2.05, "emission_width_at_300_K_eV": 0.38}}, "structure": {"cell": {"a": 4.034, "c": 19.771}, "sites": [["Ca", "3a", 0, 0, 0], ["Mg", "3b", 0, 0, 0.5], ["Se", "6c", 0, 0, 0.2433]], "relaxed_in": "r²SCAN", "starting_structure": "a calculated one from the Alexandria database"}, "ground_state": {"method": "r²SCAN", "program": "our DFT code", "energy_above_hull_meV_per_atom": 27, "magnetic_order": "none"}, "notes_on_the_results": {"notes": ["Aligned by the mean electrostatic potential, HSE06's valence-band top lies 0.31 eV below r²SCAN's, and its conduction-band bottom 0.15 eV above r²SCAN's, whose gap is 2.90 eV with the supercell's settings. Unless it is said below, a deep level stays put while those edges move, so its depth changes by that edge's shift.", "At a charge of +1, it has 6 Se at 2.64 Å, where Mg had 6 Se at 2.78 Å. At a charge of 0, with one unpaired electron and 52% of the atoms' spin on one Al, it has 6 Se at 2.76 Å, where Mg had 6 Se at 2.78 Å. At a charge of −1, it has 6 Se at 2.90 Å, where Mg had 6 Se at 2.78 Å.", "These energies put the crystal 27 meV per atom above its competing phases of other formulas, which is within the functional's error, so it is taken as level with them, which narrows the chemical potentials' range or fixes them.", "At a charge of 0 the defect can capture a hole from the valence-band top, which frees 2.53 eV. The atoms then move, by 2.5 amu^½ Å in mass-weighted distance, and give 0.48 eV to phonons, so the emission peaks at 2.05 eV. Of that relaxation, 0.21 eV is the correction for the cell's size, mostly for the ions' polarisation beyond it. The motion and its forces are only those within the cell. By the forces that set off that motion, the phonons' mean energy is 22 meV, and so the Huang–Rhys factor is 22. That makes the band 0.24 eV wide at half its height in the cold, and 0.38 eV at 300 K. The two states' parabolas cross 2.2 eV up, which is the classical barrier to capture without light. Any error in HSE06's gap passes into these energies. Stiff modes rule the phonons' mean energy, so the Huang–Rhys factor is a lower bound. In our tests in GaN, this method's emission peaks were 0.15 to 0.9 eV too low.", "With the Fermi level less than 1.04 eV above the valence-band top its energy is below zero, so it would form until it had pushed the Fermi level back.", "Only the nearest neighbours are listed, so longer bonds may be left out. HSE06 often makes so wide a gap too narrow, by a few tenths of an eV or, in the widest, by over 2 eV, so levels may lie further from one edge or both than is given, and one just inside the true gap may be missed. The edges' error also passes into the formation energies of charged states, and of those with a shallow or localised carrier."], "on_the_method": {"known_error": "Twenty donors' levels were 0.15 eV from measured ones on average, but the seven deeper than 0.1 eV were 0.4 off and the worst 1.4; formation energies were 0.5 eV off for Schottky and Frenkel pairs, nearly all in halides, and a like calculation of neutral oxygen vacancies was 0.8 eV off."}}, "run_times": {"this_property": ["Our DFT code, r²SCAN single point (4 atoms, 108 k-points): 3 s on 4 vCPUs (Intel Xeon).", "Our DFT code, HSE06 single point (4 atoms, 108 k-points): 6 s on 16 vCPUs (Intel Xeon).", "Our DFT code, r²SCAN single point with band energies (4 atoms, 196 k-points, bands at 4 k-points): 4 s on 4 vCPUs (Intel Xeon).", "Our DFT code, r²SCAN DFPT Γ-point phonons, permittivity and Born charges with their ground state (4 atoms, 108 k-points, further k-points of its own for the field's response): 26 s on 4 vCPUs (AMD EPYC).", "pydefect, finite-size charge corrections, 11 runs: 2 to 3 s each on 4 vCPUs (AMD EPYC), summing to 24 s.", "Its runs, timed or not, include those on the perfect crystal, and any on an element, but not those behind its hull of competing phases."]}}